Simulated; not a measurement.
{"series": "On bare amorphous Al₂O₃, one Al atom takes one Me₂amd after another", "what_changes": "their number", "about": "These values are gathered from the members' own records, and the series may have further members that aren't given here. A pair of members is compared in the methods that have both. The methods disagree on it if two put it in opposite orders, each by more than any stated margin, and it's otherwise too close to tell if one is within that margin. Signs are counted likewise. A percentage is null where the mean size is within the margin. Agreement between methods doesn't show that they're right.", "quantities": [{"quantity": "the energy to take up the last ligand from its acid, in eV", "methods_and_checks": ["A model of a step in thermal atomic layer etching. Materials and reagents are varied systematically, so this pair needn't be a known or workable etch. Each value is the energy of its equation's right side less the left, so a large positive one is a very unfavourable step. What isn't in square brackets is a gas. Each gas is the one written molecule, though some would condense or form dimers, as those of Al and Ga do strongly. Plane-wave PAW DFT, with no zero-point terms. Learned potentials proposed the structures, r²SCAN+rVV10 converged them, and any other method is a single point on those. RPBE has no dispersion term, so can put a state that dispersion binds, as it does a large adsorbed molecule, far too high. This sort missed our check against whether acetylacetone etches oxide powders continuously, a little or not at all, which tests only an order. Over 9 cases, the energy of an atom's whole removal from one flat face in r²SCAN+rVV10 put 7 of 20 like pairs (35%) in the measured order, where the mark was 75% and chance gives 50%. So these energies alone don't tell which oxides an acid etches. No other acid was tested. Split afterwards, 4 of 6 pairs of one valence were right, but only 3 of the other 14. The likely reason is that these energies lack the entropy of the gas that is used up, and so favour a metal that takes more ligands. With two or more ligands on the atom, one search alone can miss a far lower form. "], "members": [{"member": "1", "note": "[surface] + H(Me₂amd) → [Al with 1 Me₂amd, 1 H]. Me₂amd is N,N'-dimethylacetamidinate. Its own record lists a doubt.", "r²SCAN+rVV10": -2.81, "HSE06-D3(BJ)": -2.73, "rev-vdW-DF2": -2.77, "RPBE": -2.11, "ωB97M-V": -2.83}, {"member": "2", "note": "[Al with 1 Me₂amd, 1 H] + H(Me₂amd) → [Al with 2 Me₂amd, 2 H]. With 2 Me₂amd, 1 proton lies under the surface, and no way there was calculated. So that state's energy isn't that of binding on top. With 2 Me₂amd, 1 of the surface's own O has changed site. That state's energy includes this, on which the methods can differ much. Me₂amd is N,N'-dimethylacetamidinate. Its own record lists a doubt.", "r²SCAN+rVV10": -1.81, "HSE06-D3(BJ)": -1.8, "rev-vdW-DF2": -1.46, "RPBE": 0.51, "ωB97M-V": -1.9}, {"member": "3", "note": "[Al with 2 Me₂amd, 2 H] + H(Me₂amd) → [Al with 3 Me₂amd, 3 H]. With 2 Me₂amd, 1 proton lies under the surface, and no way there was calculated. So that state's energy isn't that of binding on top. With 2 Me₂amd, 1 of the surface's own O has changed site. That state's energy includes this, on which the methods can differ much. With 3 Me₂amd, the Al atom has moved 3.2 Å from its site, and is already partly removed. Me₂amd is N,N'-dimethylacetamidinate. By a learned potential, the surface with 3 Me₂amd on its Al atom and 3 H on its O atoms is metastable by about 0.5 eV. Its own record lists a doubt.", "r²SCAN+rVV10": -0.48, "HSE06-D3(BJ)": -0.46, "rev-vdW-DF2": -0.45, "RPBE": 0.4, "ωB97M-V": -0.46}], "agreement": {"margin": 0.03, "all methods but RPBE": {"on_each_member's_sign": {"agree": 3, "disagree": 0}, "on_each_pair's_order": {"agree": 3, "disagree": 0}}, "all methods": {"on_each_member's_sign": {"agree": 1, "disagree": 2}, "on_each_pair's_order": {"agree": 2, "disagree": 1}}, "HSE06-D3(BJ) against r²SCAN+rVV10": {"on_each_member's_sign": {"agree": 3, "disagree": 0}, "on_each_pair's_order": {"agree": 3, "disagree": 0}, "mean_difference": 0.0367, "mean_absolute_difference_as_percent_of_the_mean_size": 2.2, "mean_absolute_difference_in_changes_between_members_as_percent_of_their_mean_size": 3.0}, "rev-vdW-DF2 against r²SCAN+rVV10": {"on_each_member's_sign": {"agree": 3, "disagree": 0}, "on_each_pair's_order": {"agree": 3, "disagree": 0}, "mean_difference": 0.14, "mean_absolute_difference_as_percent_of_the_mean_size": 8.2, "mean_absolute_difference_in_changes_between_members_as_percent_of_their_mean_size": 13.7}, "ωB97M-V against r²SCAN+rVV10": {"on_each_member's_sign": {"agree": 3, "disagree": 0}, "on_each_pair's_order": {"agree": 3, "disagree": 0}, "mean_difference": -0.03, "mean_absolute_difference_as_percent_of_the_mean_size": 2.5, "mean_absolute_difference_in_changes_between_members_as_percent_of_their_mean_size": 4.7}, "RPBE against r²SCAN+rVV10": {"on_each_member's_sign": {"agree": 1, "disagree": 2}, "on_each_pair's_order": {"agree": 2, "disagree": 1}, "mean_difference": 1.3, "mean_absolute_difference_as_percent_of_the_mean_size": 76.5, "mean_absolute_difference_in_changes_between_members_as_percent_of_their_mean_size": 69.5}}}]}